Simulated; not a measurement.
{"formula": "CaAu2SnGe", "space_group": "P4/nmm", "property": "orbital make-up of the electronic states", "method": {"name": "r²SCAN, with Löwdin's projections of the states", "program": "our DFT code", "known_error": "In our tests on 61 crystals, our DFT code and VASP agreed within 0.05 eV on a centre and 1 point on a share nine times in ten, but another choice of orbitals often changes a share by 10 to 60% of itself, and typically moves a centre by 0.1 eV, or by 0.3 for an early metal's d and 0.7 for a metal's p."}, "notes": ["Our DFT code projects the states on free atoms' orbitals, made orthogonal by Löwdin's method, and our own script averages over energy, so counts and shares are approximate.", "A shell's centre is the mean energy of the middle 80% of its filled states, over all its element's atoms, and its marks are the means around their 10% and 90% points. Its count includes its share of the bonds, so a formally empty shell has one too.", "Energies are from the Fermi level, and states are counted down to −12 eV, or −17 for Sn 5s, Sn 5p, Ge 4s and Ge 4p. A shell may have gaps between its marks, so its centre is a mean and needn't be a level. Weight in a distant band can pull a mark far out, and the centre too.", "Densities of states are of both spins, and are converged to about 5%, except beside narrow peaks and in dips. Those at the Fermi level are averaged over about 0.1 eV, so beside a steep edge they take in its tail.", "The rest of the states lies in shells that aren't named, such as most elements' outer s, or in no orbital, as between the atoms. Most metals' empty p shells aren't projected on, so their neighbours' counts and shares take in part of that weight.", "The empty d shell of Ca is projected on for the shares, and not for the counts.", "The d shell of Ca is wide enough to take in part of the neighbours' states, so its weight at the Fermi level can be too high.", "These states are calculated without spin–orbit coupling, which would split Au 5d and Sn 5p."], "structure": {"origin_choice": 2, "cell": {"a": 4.445, "c": 11.243}, "sites": [["Ca", "2c", 0.25, 0.25, 0.2219], ["Au", "2a", 0.75, 0.25, 0], ["Au", "2c", 0.25, 0.25, 0.6563], ["Sn", "2b", 0.75, 0.25, 0.5], ["Ge", "2c", 0.25, 0.25, 0.8754]], "relaxed_in": "r²SCAN", "starting_structure": "a calculated one from the Open Quantum Materials Database"}, "values": {"filled_shells": {"Au 5d": {"electrons_per_atom": 9.6, "centre_eV": -5.14, "lower_mark_eV": -6.3, "upper_mark_eV": -3.5}, "Sn 5s": {"electrons_per_atom": 1.6, "centre_eV": -7.37, "lower_mark_eV": -10.6, "upper_mark_eV": -1.8}, "Sn 5p": {"electrons_per_atom": 2.9, "centre_eV": -3.54, "lower_mark_eV": -7.9, "upper_mark_eV": -0.6}, "Ge 4s": {"electrons_per_atom": 1.6, "centre_eV": -8.9, "lower_mark_eV": -10.7, "upper_mark_eV": -2.5}, "Ge 4p": {"electrons_per_atom": 3.4, "centre_eV": -3.33, "lower_mark_eV": -6.5, "upper_mark_eV": -0.5}}, "states_at_the_fermi_level_per_eV_per_atom": 0.35, "mean_states_per_eV_per_atom_in_ranges_from_the_fermi_level": {"−1.5 to 0 eV": 0.42, "−0.3 to 0 eV": 0.4, "0 to 0.3 eV": 0.32, "0 to 1.5 eV": 0.26}, "shares_at_the_fermi_level_percent": {"Ge 4p": 31, "Sn 5p": 20, "Ca 3d": 15, "Au 5d": 13, "Sn 5s": 5, "Ge 4s": 2, "the rest": 13}, "states_at_the_fermi_level_per_eV_per_atom_of_its_element": {"Ca 3d": 0.26, "Au 5d": 0.11, "Sn 5s": 0.095, "Sn 5p": 0.36, "Ge 4s": 0.043, "Ge 4p": 0.55}}, "ground_state": {"method": "r²SCAN", "program": "our DFT code", "energy_above_hull_meV_per_atom": 39, "magnetic_order": "none"}, "notes_on_the_results": {"notes": ["Within 1.5 eV of the Fermi level the density of states, per eV and atom and averaged over about 0.1 eV, is highest (0.46) at −1.05 eV. Within 1.5 eV of the Fermi level it is lowest (0.14) at +1.35 eV."]}, "run_times": {"this_property": ["Our DFT code, r²SCAN single point with density of states, 2 runs (10 atoms, 256 k-points, 1,350-point k-mesh for the density of states): 22 to 25 s each on 16 vCPUs (AMD EPYC).", "Of these, the runs added for the analysis of the shells (methods run: r²SCAN) used 5.9 vCPU-minutes.", "Of these, the runs added for the analysis of the Fermi level (methods run: r²SCAN) used 6.7 vCPU-minutes.", "A calculation may also rest on runs that weren't added for it."]}}